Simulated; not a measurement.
{"formula": "C26H38N2", "space_group": "P-1", "property": "orbital make-up of the electronic states", "method": {"name": "r²SCAN+rVV10, with Löwdin's projections of the states", "program": "our DFT code", "known_error": "In our tests on 61 crystals, our DFT code and VASP agreed within 0.05 eV on a centre and 1 point on a share nine times in ten, but another choice of orbitals often changes a share by 10 to 60% of itself, and typically moves a centre by 0.1 eV, or by 0.3 for an early metal's d and 0.7 for a metal's p."}, "notes": ["Our DFT code projects the states on free atoms' orbitals, made orthogonal by Löwdin's method, and our own script averages over energy, so counts and shares are approximate.", "A shell's centre is the mean energy of the middle 80% of its filled states, over all its element's atoms, and its marks are the means around their 10% and 90% points. Its count includes its share of the bonds, so a formally empty shell has one too.", "What a shell has below the lowest energy that is counted, as in the 2s bands of N, O and F, is left out, so its count can be short.", "Energies are from the valence-band top, and states are counted down to −12 eV. A shell may have gaps between its marks, so its centre is a mean and needn't be a level. Weight in a distant band can pull a mark far out, and the centre too.", "The shares of the highest filled and the lowest empty state are means over any states that are degenerate with them. Those within 0.3 eV can differ, since a flatter band nearby can outweigh that state.", "The rest of the states lies in shells that aren't named, such as most elements' outer s, or in no orbital, as between the atoms.", "The remaining notes are on the crystal's structure and ground state.", "In a crystal of molecules, the gap in r²SCAN+rVV10 was typically 35 to 45% narrower than by G₀W₀ in our tests."], "values": {"filled_shells": {"C 2p": {"electrons_per_atom": 2.9, "centre_eV": -4.66, "lower_mark_eV": -8.5, "upper_mark_eV": -1.6}, "H 1s": {"electrons_per_atom": 0.7, "centre_eV": -4.95, "lower_mark_eV": -9.0, "upper_mark_eV": -2.5}, "N 2p": {"electrons_per_atom": 3.5, "centre_eV": -3.61, "lower_mark_eV": -9.2, "upper_mark_eV": 0.0}}, "shares_within_0.3_eV_of_the_valence_band_top_percent": {"N 2p": 62, "H 1s": 21, "C 2p": 10, "the rest": 8}, "shares_within_0.3_eV_of_the_conduction_band_bottom_percent": {"C 2p": 88, "H 1s": 3, "the rest": 9}, "shares_of_the_highest_filled_state_percent": {"N 2p": 59, "H 1s": 24, "C 2p": 11, "the rest": 7}, "shares_of_the_lowest_empty_state_percent": {"C 2p": 87, "H 1s": 4, "the rest": 9}}, "structure": {"cell": {"a": 6.066, "b": 9.256, "c": 10.55, "alpha": 113.83, "beta": 93.34, "gamma": 96.09}, "sites": [["C", "2i", 0.0154, 0.1247, 0.2237], ["C", "2i", 0.0442, 0.5942, 0.7184], ["C", "2i", 0.1288, 0.2906, 0.245], ["C", "2i", 0.1555, 0.3454, 0.026], ["C", "2i", 0.235, 0.2793, 0.1143], ["C", "2i", 0.2636, 0.3386, 0.9112], ["C", "2i", 0.294, 0.898, 0.4565], ["C", "2i", 0.31, 0.3516, 0.3696], ["C", "2i", 0.323, 0.0622, 0.5758], ["C", "2i", 0.422, 0.2006, 0.0797], ["C", "2i", 0.421, 0.737, 0.239], ["C", "2i", 0.4538, 0.265, 0.8803], ["C", "2i", 0.4706, 0.8061, 0.0346], ["H", "2i", 0.0316, 0.5271, 0.3026], ["H", "2i", 0.0088, 0.4049, 0.047], ["H", "2i", 0.07, 0.8649, 0.6852], ["H", "2i", 0.1079, 0.9277, 0.8683], ["H", "2i", 0.1135, 0.5909, 0.6241], ["H", "2i", 0.1375, 0.0427, 0.2126], ["H", "2i", 0.124, 0.8685, 0.4039], ["H", "2i", 0.183, 0.6306, 0.8003], ["H", "2i", 0.202, 0.3944, 0.8459], ["H", "2i", 0.2094, 0.0638, 0.6527], ["H", "2i", 0.2344, 0.362, 0.464], ["H", "2i", 0.2424, 0.7037, 0.203], ["H", "2i", 0.2806, 0.1497, 0.5347], ["H", "2i", 0.3192, 0.8082, 0.4985], ["H", "2i", 0.3226, 0.8645, 0.0568], ["H", "2i", 0.395, 0.4692, 0.387], ["H", "2i", 0.4348, 0.2712, 0.355], ["H", "2i", 0.4878, 0.1457, 0.1444], ["H", "2i", 0.4718, 0.6457, 0.2731], ["N", "2i", 0.4495, 0.8941, 0.3555]], "relaxed_in": "r²SCAN+rVV10", "starting_structure": "a measured one from the Crystallography Open Database"}, "ground_state": {"method": "r²SCAN+rVV10", "program": "our DFT code", "energy_above_hull_meV_per_atom": 104, "magnetic_order": "none"}, "notes_on_the_results": {"notes": ["The remaining notes are on the crystal's structure and ground state.", "Its volume ends 6% smaller than in the measured structure from which it began. The calculation leaves out thermal and zero-point expansion."]}, "run_times": {"this_property": ["Our DFT code, r²SCAN+rVV10 single point with density of states (66 atoms, 45 k-points, 420-point k-mesh for the density of states): 70 s on 16 vCPUs (AMD EPYC)."]}}